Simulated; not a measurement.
{"formula": "TiSnO3", "space_group": "R-3", "property": "point defect", "of": {"defect": "Ti on Sn's site"}, "method": {"name": "r²SCAN+rVV10 supercell at one k-point, searched from several starting structures in PBEsol, relaxed in VASP, given its energies by single points in our DFT code, corrected for its size, and set against HSE06's band edges", "program": "VASP 6.6.1 for the supercells' structures, with our DFT code for their energies, our DFT code for the band edges and the permittivity, and pydefect 0.10.1 for the correction", "known_error": "This sort of defect wasn't checked systematically, but donors' levels deeper than 0.1 eV were 0.4 eV from measured ones on average, and anion vacancies' 0.6 eV; formation energies were 0.5 eV off for Schottky and Frenkel pairs, nearly all in halides, and a like calculation of neutral oxygen vacancies was 0.8 eV off. All those tests but the oxygen vacancies' had VASP's energies for the supercells, and not our DFT code's. The cells weren't relaxed again in our DFT code, which would usually change the energies only slightly. A capture's relaxation and emission peak are more sensitive to that."}, "notes": ["Charges from +2 to −2 were calculated, in a supercell of 60 atoms whose images lie 10.1 Å apart. There, at one mean-value k-point, away from Γ, VASP relaxed 16 defect structures with PBEsol, and then, with r²SCAN+rVV10, the best at each charge that the defect held. A relaxation stops, often at its first step in the second functional, once it is predicted to gain under 4 meV more in the first or 8 meV in the second, and that gain is counted. One that runs out of steps may have up to 50 meV left. The size correction (after Kumagai and Oba) uses a static permittivity of 10 to 30 by axis.", "Where Ti has a partly filled d or f shell, its levels are less sure, since r²SCAN misplaces such a shell.", "O₂ is taken as no richer than at 1000 K and 1 bar, and all else is at 0 K.", "Each charge's spin was chosen at a k-point that splits degenerate levels, and in PBEsol unless another came close there, so a higher one may be the true one. Only the nearest neighbours are listed, so longer bonds may be left out.", "The remaining notes are on the crystal's structure and ground state.", "The gap in r²SCAN+rVV10 is typically 20 to 30% too narrow, by our tests."], "caution": "Some of these results are doubtful; see the notes after them.", "values": {"host_band_gap_eV": 1.89, "stable_charges": [2, 1, 0], "further_charges_may_be_stable": true, "transition_levels": [{"charges": "+2/+1", "above_valence_band_eV": 1.32, "below_conduction_band_eV": 0.57, "kind": "electron localised at the defect"}, {"charges": "+1/0", "above_valence_band_eV": null, "below_conduction_band_eV": null}], "formation_energy_with_fermi_level_at_valence_band_top_eV": {"+2": 0.09, "+1": 1.41, "0": null}, "formation_energy_with_fermi_level_in_mid_gap_eV": 1.98, "growth_for_these_energies": {"favours_the_defect": "most", "chemical_potentials_from_elements_at_0_K_eV": {"Ti": -4.28, "Sn": 0.0}, "in_equilibrium_with": ["the phases into which the crystal would decompose, in its place", "solid SnO₂ from the Materials Project", "solid TiO₂ from the Materials Project"]}, "unpaired_electrons": {"+2": 0, "+1": 1}, "capture_of_a_carrier": {"charge_before": 1, "captures": "hole", "zero_phonon_line_eV": 1.32, "relaxation_energy_eV": 0.8, "mean_phonon_energy_meV": 71, "huang_rhys_factor": 11.3, "classical_barrier_to_nonradiative_capture_eV": 0.08, "emission_peak_if_radiative_eV": null, "emission_width_at_300_K_eV": null}}, "structure": {"cell": {"a": 5.061, "c": 20.541}, "sites": [["Ti", "6c", 0, 0, 0.1701], ["Sn", "6c", 0, 0, 0.393], ["O", "18f", 0.0012, 0.3554, 0.5519]], "relaxed_in": "r²SCAN+rVV10", "starting_structure": "a calculated one from the Materials Project"}, "ground_state": {"method": "r²SCAN+rVV10", "program": "our DFT code", "energy_above_hull_meV_per_atom": 27, "magnetic_order": "none"}, "notes_on_the_results": {"notes": ["Aligned by the mean electrostatic potential, HSE06's valence-band top lies 0.17 eV below r²SCAN+rVV10's, and its conduction-band bottom 0.53 eV above r²SCAN+rVV10's, whose gap is 1.19 eV with the supercell's settings. These values leave out spin–orbit coupling, which hardly changes the ground state's gap. Unless it is said below, a deep level stays put while those edges move, so its depth changes by that edge's shift.", "The formation energies and levels are from single points in our DFT code with r²SCAN+rVV10, at the same k-point, on the structures that VASP relaxed: the perfect cell's and the defect's at charges of +2, +1, 0, −1 and −2, and also as the trapped electron distorts it. The elements' energies are our DFT code's too, as the chemical potentials are. The structures, the spins, the orbitals that decide which states count, the band masses and the relaxation that follows a capture are VASP's. So are r²SCAN's own gap and band edges above, and the energy by which the perfect crystal traps a carrier, which therefore compares only roughly with the energies here.", "At the level (+2/+1) the electron is localised on a single Ti (one with 6 O neighbours). Its energy is taken from the orbital that it fills, in the distorted cell with that orbital empty, since r²SCAN would spread it out, and moves with the conduction-band bottom from r²SCAN to HSE06. The level (+1/0) isn't given: a further electron may well be held like the one before it, but this method can't show how deeply. It isn't known whether the defect can turn negative.", "At a charge of +2, it has 6 O at 1.85 to 2.16 Å, where Sn had 3 O at 2.12 Å, and lies 1.6 Å off the site. At a charge of +1 the defect has the localised electron. 66% of its orbital is on one Ti, with 12% in all on two more Ti nearby. The first Ti's 6 bonds to O, of 1.85 to 2.16 Å, change by between −0.02 and +0.11 Å.", "These energies put the crystal 27 meV per atom above its competing phases of other formulas, which is within the functional's error, so it is taken as level with them, which narrows the chemical potentials' range or fixes them.", "At a charge of +1 the defect can capture a hole from the valence-band top, which frees 1.32 eV. The atoms then move, by 1.8 amu^½ Å in mass-weighted distance, and give 0.80 eV to phonons, so the emission peaks at 0.52 eV. Of that relaxation, 0.31 eV is the correction for the cell's size, mostly for the ions' polarisation beyond it. The motion and its forces are only those within the cell. By the forces that set off that motion, the phonons' mean energy is 71 meV, and so the Huang–Rhys factor is 11. That makes the band 0.56 eV wide at half its height in the cold, and 0.60 eV at 300 K. The two states' parabolas cross 0.08 eV up, which is the classical barrier to capture without light. Any error in HSE06's gap passes into these energies. Stiff modes rule the phonons' mean energy, so the Huang–Rhys factor is a lower bound. This isn't the light of a transition within Ti's own d or f shells, which wasn't calculated. By these energies so much of what the capture frees goes to phonons that it would hardly give light, so its peak and width are only for information. In our tests in GaN, this method's emission peaks were 0.15 to 0.9 eV too low.", "These further numbers aren't settled. States at a charge of 0 and −1 aren't counted, since this method can't put a further, loosely held electron on the same footing as the trapped first one. If they are counted, then by r²SCAN+rVV10's own states, at +2, +1, 0, −1 and −2, without the trapped one, (+1/−1) lies 0.11 eV below the conduction-band bottom, and the metastable (+1/0) lies 0.10 eV below the conduction-band bottom. A carrier in a wide orbital is counted from its band edge there, and moves with it from r²SCAN to HSE06. The energy of so spread an electron depends on the cell. At its one k-point, the perfect crystal's lowest empty level lies 0.08 eV above the conduction-band bottom.", "By this method an electron also traps itself in the perfect crystal, by 0.37 eV, so no more than the rest of its depth binds it to the defect.", "These numbers aren't settled, and are only for information. With the Fermi level at the valence-band top, the formation energy came out at 3.25 eV or less at a charge of 0. A bound isn't a run's energy, but that of the next charge with a weakly bound carrier added."]}, "run_times": {"this_property": ["Our DFT code, r²SCAN single point, 2 runs (10 atoms): 6 s (81 k-points) and 10 s (256 k-points) on 4 vCPUs (AMD EPYC).", "Our DFT code, r²SCAN single point with band energies, 3 runs (10 atoms, 81 k-points): from 8 s (bands at 33 k-points) to 10 s (bands at 69 k-points) on 4 vCPUs (AMD EPYC), summing to 26 s.", "Our DFT code, HSE06 single point with band energies (10 atoms, 108 k-points, bands at 2 k-points): 52 s on 16 vCPUs (Intel Xeon).", "Our DFT code, r²SCAN single point with band energies (10 atoms, 196 k-points, bands at 4 k-points): 5 s on 4 vCPUs (AMD EPYC 9R45).", "Our DFT code, r²SCAN DFPT Γ-point phonons, permittivity and Born charges with their ground state (10 atoms, 108 k-points, further k-points of its own for the field's response): 67 s on 4 vCPUs (Intel Xeon 6975P-C).", "pydefect, finite-size charge corrections, 20 runs: 2 to 4 s each on 4 vCPUs, summing to 46 s.", "Our DFT code, r²SCAN+rVV10 single point, 7 runs (60 atoms, 1 k-point): from 17 s to 34 s (spin-polarised) on 4 vCPUs (Intel Xeon), summing to 2.8 min.", "Our DFT code, r²SCAN+rVV10 single point with band energies, 2 runs (10 atoms, 196 k-points): 10 s (bands at 16 k-points) and 11 s (bands at 4 k-points) on 4 vCPUs (Intel Xeon).", "Its runs, timed or not, include those on the perfect crystal, and any on an element, but not those behind its hull of competing phases."]}}